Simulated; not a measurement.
{"formula": "FePd8", "space_group": "I4/mmm", "property": "relaxed structure and formation energy", "method": {"name": "r²SCAN", "program": "dft", "known_error": "On magnetic metals in our tests, it missed measured formation enthalpies by 0.08 eV per atom and volumes by 2% on average. Its competing phases and elements may have used one too. Put on one zero, their energies agreed within 0.13 meV per atom in nine of ten, but about one magnetic run in fifty ended in another state."}, "notes": ["A learned potential took the relaxation's first steps, and DFT finished it. No distortion of lower symmetry was looked for, except any that an order of spins or orbitals brings, so the crystal may be unstable against one.", "The hull is built from a list of measured and predicted phases of these elements, in the same method. Most of those were relaxed by a learned potential and then loosely by DFT, which in a few left the potential's cell as it was.", "In our tests the cohesive energies of 22 transition metals missed by 0.4 eV per atom on average, and a compound carries its elements' errors in proportion.", "The states at the Fermi level are averaged over about 0.1 eV.", "A label such as Pd1 counts that element's sites, in the structure's order.", "The formation energy is relative to ferromagnetic bcc Fe and fcc Pd (ferromagnetic in r²SCAN, unlike the real metal; the moments lower it by about 10 meV per atom).", "Our list of phases has no other structure of this formula, so none was compared.", "r²SCAN puts the magnetic metals Cr, Fe and Co too low in energy beside many of their compounds, so one that has been made can seem unstable, most of all where that element is among its competing phases. In our tests, the formation energies of CoSb, Co₂P, Zr₂Co, HfCo₂, FeGe, FeSi and Cr₃Si lay about 0.1 to 0.2 eV per atom above measured ones, but those of Pt's alloys with Cr or Fe (CrPt₃, FePt, FePt₃ and Fe₃Pt) lay about as far below.", "r²SCAN can give a metal moments that are too large, or that the real one lacks, and can choose the wrong order."], "values": {"formation_energy_eV_per_atom": -0.104, "energy_above_hull_meV_per_atom": 0, "cohesive_energy_eV_per_atom": 4.27, "band_gap_eV": 0.0, "states_at_fermi_level_per_eV_per_atom": 0.76, "unenhanced_sommerfeld_coefficient_mJ_per_K2_per_mol_of_atoms": 1.79, "density_g_per_cm3": 11.4, "volume_Å3_per_atom": 14.68, "magnetic_order": "ferromagnetic", "kind_of_order_is_decided_in_this_method": true, "net_moment_μB_per_formula_unit": 6.3, "dimensions_of_bonding": 3, "is_polar": false, "nearest_neighbours_Å": {"Pd–Pd": 2.69, "Fe–Pd": 2.72}, "neighbours": {"Fe": "12 Pd at 2.72 Å [cuboctahedron]", "Pd1": "10 Pd at 2.69 to 2.81 Å and 2 Fe at 2.72 Å [cuboctahedron]", "Pd2": "1 Fe at 2.72 Å and 11 Pd (4 at 2.73, 6 at 2.78 and 1 at 2.82 Å) [cuboctahedron]"}, "shortest_distances_of_other_pairs_Å": {"Fe–Fe": 3.89}, "lowest_mixture_of_other_formulas": [{"formula": "FePd7", "space_group": "I4/mmm", "share_of_atoms": 0.889, "formation_energy_eV_per_atom": -0.108, "structure_is_from": "Alexandria"}, {"formula": "Pd", "share_of_atoms": 0.111}], "energy_above_that_mixture_meV_per_atom": -7}, "structure": {"cell": {"a": 8.248, "c": 3.885}, "sites": [["Fe", "2a", 0, 0, 0], ["Pd", "8h", 0.337, 0.337, 0], ["Pd", "8i", 0.3293, 0, 0]], "relaxed_in": "r²SCAN", "before_relaxation": {"source": "a calculated one from the Open Quantum Materials Database", "space_group": "I4/mmm", "cell": {"a": 8.322, "c": 3.911}, "sites": [["Fe", "2a", 0, 0, 0], ["Pd", "8h", 0.3371, 0.3371, 0], ["Pd", "8i", 0.3295, 0, 0]]}}, "notes_on_the_results": {"notes": ["The relaxed crystal is itself among the listed phases, one from OQMD."]}, "run_times": {"relaxation_and_ground_state": ["The learned potential PET-OMat, first guess at the structure, which DFT may not use (9 atoms): 9 s on 4 vCPUs (Intel Xeon).", "r²SCAN single point, 5 runs (9 atoms): from 7 s (81 k-points, spin-polarised) to 25 s (648 k-points, spin-polarised) on 4 vCPUs (Intel Xeon), summing to 66 s.", "r²SCAN single point, 5 runs (spin-polarised): from 10 s (18 atoms, 160 k-points, light settings) to 75 s (36 atoms, 80 k-points, light settings) on 16 vCPUs, summing to 2.4 min.", "r²SCAN relaxation (9 atoms, 320 k-points, spin-polarised, 5 steps): 20 s on 4 vCPUs (AMD EPYC).", "r²SCAN relaxation, 2 runs (spin-polarised, 4 steps): 42 s (9 atoms, 648 k-points) and 60 s (18 atoms, 324 k-points) on 16 vCPUs (Intel Xeon).", "r²SCAN single point (9 atoms, 320 k-points, spin-polarised, light settings): 48 s on 4 vCPUs (Intel Xeon 6975P-C).", "r²SCAN single point with band energies (9 atoms, 648 k-points, bands at 159 k-points, spin-polarised): 14 s on 16 vCPUs (AMD EPYC).", "Together these used 79 vCPU-minutes."]}}